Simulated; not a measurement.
{"formula": "CaWO4", "space_group": "I4_1/a", "property": "Raman spectrum", "method": {"name": "harmonic modes at Γ, from force constants, Born charges and Raman tensors by perturbation theory in r²SCAN, with Placzek's formula for a powder's areas at 532 nm and 300 K, off resonance", "program": "The DFT code, with our own scripts for the modes, their symmetries and their areas", "known_error": "In our tests on 40 insulators, half of 110 measured Raman lines were met within 1.4%, and nine in ten within 7%; the line of largest area was the one that is measured strongest in 8 of 10 crystals (whose spectra we took from memory), and no efficiency was set against a measured one."}, "notes": ["Strongest means of largest area. Widths aren't calculated, and a narrow line may stand taller.", "Only a few kinds of bond are examined in naming a mode's motion, so it may also stretch others.", "The values leave out spin–orbit coupling.", "The remaining notes are on the crystal's structure and ground state.", "In a wide-gap oxide of Ti, V, Nb, Ta, Mo or W, the gap in r²SCAN is typically 0 to 15% below the measured edge of absorption, by our tests."], "structure": {"origin_choice": 2, "cell": {"a": 5.243, "c": 11.342}, "sites": [["Ca", "4a", 0, 0.25, 0.125], ["W", "4b", 0, 0.25, 0.625], ["O", "16f", 0.1533, 0.0086, 0.711]], "relaxed_in": "r²SCAN", "starting_structure": "a measured one from the Crystallography Open Database"}, "values": {"lines_allowed_by_symmetry": 13, "strongest_line_cm-1": 920, "strongest_line_percent_of_area": 38, "strongest_line_efficiency_1e-9_per_cm_per_sr": 340, "total_efficiency_1e-9_per_cm_per_sr": 900, "lines": [{"frequency_cm-1": 85, "symmetry": "Bg", "area_percent_of_strongest": 31, "kinetic_energy_and_motion": "W 84%; shifts WO₄ groups"}, {"frequency_cm-1": 119, "symmetry": "Eg", "area_percent_of_strongest": 14, "kinetic_energy_and_motion": "W 81%, O 17%; shifts WO₄ groups"}, {"frequency_cm-1": 195, "symmetry": "Eg", "area_percent_of_strongest": 3, "kinetic_energy_and_motion": "Ca 94%"}, {"frequency_cm-1": 216, "symmetry": "Ag", "area_percent_of_strongest": 13, "kinetic_energy_and_motion": "O 100%; turns WO₄ groups"}, {"frequency_cm-1": 223, "symmetry": "Bg", "area_percent_of_strongest": "<1", "kinetic_energy_and_motion": "Ca 94%"}, {"frequency_cm-1": 277, "symmetry": "Eg", "area_percent_of_strongest": 2, "kinetic_energy_and_motion": "O 93%; turns WO₄ groups"}, {"frequency_cm-1": 333, "symmetry": "Ag", "area_percent_of_strongest": 39, "kinetic_energy_and_motion": "O 100%; bends WO₄ groups"}, {"frequency_cm-1": 333, "symmetry": "Bg", "area_percent_of_strongest": 29, "kinetic_energy_and_motion": "O 96%; bends WO₄ groups"}, {"frequency_cm-1": 403, "symmetry": "Bg", "area_percent_of_strongest": 9, "kinetic_energy_and_motion": "O 97%; bends WO₄ groups"}, {"frequency_cm-1": 406, "symmetry": "Eg", "area_percent_of_strongest": 6, "kinetic_energy_and_motion": "O 96%; bends WO₄ groups"}, {"frequency_cm-1": 799, "symmetry": "Eg", "area_percent_of_strongest": 10, "kinetic_energy_and_motion": "O 89%; stretches W–O antisymmetrically"}, {"frequency_cm-1": 840, "symmetry": "Bg", "area_percent_of_strongest": 6, "kinetic_energy_and_motion": "O 87%; stretches W–O antisymmetrically"}, {"frequency_cm-1": 920, "symmetry": "Ag", "area_percent_of_strongest": 100, "kinetic_energy_and_motion": "O 100%; stretches W–O symmetrically"}], "optical_modes_by_where_symmetry_allows_them": {"Raman": "3Ag + 5Bg + 5Eg", "infrared": "4Au + 4Eu", "neither Raman nor infrared": "3Bu"}, "mean_electronic_permittivity": 3.6}, "measured": ["The measured highest Raman-active phonon that isn't an LO mode is 910 cm⁻¹, by Raman scattering, on a single crystal (Frank et al., Crystals, 2019).", "A measured frequency includes anharmonicity, which a harmonic one leaves out, and a mode that the measurement doesn't see can lie higher.", "Measured: electronic permittivity 3.4 (in the basal plane).", "Measured: electronic permittivity 3.75 (scheelite, along c)."], "ground_state": {"method": "r²SCAN", "program": "dft", "energy_above_hull_meV_per_atom": 0, "magnetic_order": "none"}, "notes_on_the_results": {"notes": ["This crystal's measured lines, matched by symmetry and order, are as quoted by Manjón et al. (arXiv:cond-mat/0605647).", "In the vibration at 920 cm⁻¹, with the largest move of an atom taken as 0.1 Å, the first-order changes of length include +0.10 Å for W–O (1.79 Å long) and −0.07 to −0.05 Å for Ca–O (2.44 to 2.47 Å long, and changing most at 2.44).", "A separate calculation of its harmonic spectrum, by frozen waves, found no imaginary mode at its own wavevectors.", "The remaining notes are on the crystal's structure and ground state.", "An estimate puts this formula's other structure higher. It rests on a stored DFT result in the DFT code's r²SCAN+rVV10, shifted by a fit to the scale of the DFT code's r²SCAN. Only the shift depends on a structure that a learned potential relaxed."]}, "run_times": {"this_property": ["r²SCAN DFPT Γ-point phonons, permittivity and Born charges with their ground state (12 atoms, 75 k-points, further k-points of its own for the field's response): 15 s on 16 vCPUs (AMD EPYC).", "r²SCAN DFPT Raman tensors and χ⁽²⁾ with their ground state (12 atoms, 3×3×3 k-mesh, 4×4×4 k-mesh for the density and further k-points of its own for the field's response): 26 s on 16 vCPUs (AMD EPYC).", "Together these used 11 vCPU-minutes."]}}